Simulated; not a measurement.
{"property": "binding of a point defect to a dislocation", "host": "BAs", "host_structure": "zinc-blende", "dislocation": "90° Shockley partial", "burgers_vector": "1/6⟨112⟩, 1.95 Å long", "line": "⟨110⟩", "glide_plane": "{111}", "core": "As core", "form": "glide set, with the double-period reconstruction", "defect": "interstitial F", "series": ["Interstitials at the 90° Shockley partial (As core; double period) in BAs, by defect", "Interstitial F at the dislocations of BAs, by dislocation"], "definition": "The defect's energy in the perfect crystal less that at its best place found at the core, each over the same cell without it, so that a positive value means attraction. The defect is defined by the atoms added and removed, and may take any shape. The main value has the Fermi level 15% of the way up each method's own gap, which is about as near to the middle as the clean cores stay neutral in both r²SCAN and HSE06, and on each side the charge that HSE06 makes stable there, among those found. The cores' own bands keep their filling.", "cell": "A periodic cell of 576 atoms, 13.5 Å long along the line, has two straight dislocations of opposite sign, joined by a ribbon of intrinsic stacking fault. Each lies 17 Å from the nearest other, and the cell was strained to cancel its mean stress, except along the line. The two cores are chemically unlike, and can carry opposite charges, which shifts each one's electrostatic potential. One dislocation takes the defect.", "method": "Plane-wave PAW DFT in our DFT code, at 0 K, with no vibrations or spin–orbit coupling. Every run has a cutoff of 330 eV (the middle of its fade, and below the program's default for many elements), with our DFT code's larger frozen core for As, and Gaussian smearing of 0.01 eV. r²SCAN relaxed the structures, at its own lattice. The values in HSE06 and a dielectric-dependent r²SCAN hybrid (10.7% exact exchange, which is 1/ε∞ in r²SCAN) are single points on those. Each supercell's energy follows our DFT code's search for lower electronic states, magnetic ones included. The reference is a perfect supercell of 576 atoms with the same length along the line. Forces are under 0.02 eV/Å, at the k-point (¼, ¼, ¼). Charged cells have Kumagai and Oba's correction, with r²SCAN's static permittivity (a mean of 9.4), and the two cells are aligned by the potential at the atoms farthest from the cores. A charge counts only where our own test finds its carriers bound to the defect, and not spread through the cell or along a core. A carrier that only a hybrid's own relaxation would trap is missed.", "search": "At the core the learned potential PET-MAD made 96 relaxations, from unlike hollows and other places and from random leaps. At each charge of the main search another learned potential relaxed 76 starts. DFT relaxed 26 structures: the lowest of those, and at other charges its own lowest and some with a bond opened, and some in or beside the form in which the clean core traps a pair of carriers. The perfect crystal was searched likewise, with 14 in DFT.", "known_errors": "This kind of calculation missed its small check against measurements. In Si, r²SCAN binds neutral O 44% and neutral B 90% more strongly than measured, and neutral Au 53% more weakly, though measurements average over sites. A weaker check of sites, mostly against images of nitride alloys, passed with 9 of 10: in eight cases in GaN, AlN and diamond (four from one experiment) r²SCAN puts the solute on the observed side of the core, as its size alone would, and in GaN it picks the dislocation that gathers more Al, but not the one that gathers more Mg. Binding energies in other hosts, and the charge levels, are unchecked. In 15 repeats, a cell with 1.8 times the atoms changed r²SCAN's binding by 0.025 eV (3%) on average, and by up to 0.08 eV (20%) for a charged dopant in GaAs. In 5, a longer line changed it by 0.016 eV (1%) on average. In 29 random cases, two searches from different seeds, one twice as wide and neither with exchanges of atoms, gave main values within 0.05 eV in 25. For a vacancy and an interstitial in SiC they differed by 0.6 and 0.7 eV (19 and 66%). In 6 cases the energy at some charge differed by over 0.1 eV, so the other charges and the levels are less sure. On 67 bindings in 14 semiconductors, r²SCAN in VASP differed by 0.024 eV (2%) on average, and at most by 0.18 eV (43%), for Cu in InP. That leaves out five in which VASP ended in another spin state, and those in which it gave no value. In 58 tests of r²SCAN, PBEsol and RPBE on small cells, these settings gave forces within 0.5% of those at 600 eV with the default cores.", "doubts": ["Some of these results are doubtful; see the notes after them."], "charge": {"at_the_core": 0, "in_the_perfect_crystal": 1}, "binding_energy_eV": {"r²SCAN": 2.0, "HSE06": 1.77, "dielectric-dependent r²SCAN hybrid": 1.86}, "by_charge": {"+3": {"r²SCAN at the core": "leaves holes in a band", "r²SCAN in the perfect crystal": "not calculated"}, "+1": {"r²SCAN at the core": "1 B at 1.48 Å, 0.0 μB, and metastable, as freeing carriers to a band gains 0.14 eV", "r²SCAN in the perfect crystal": "1 B + 1 As at 1.46–1.86 Å, 0.0 μB"}, "0": {"r²SCAN at the core": "1 B at 1.41 Å, 1.0 μB, and metastable, as freeing carriers to a band gains 0.10 eV", "r²SCAN in the perfect crystal": "1 B at 1.40 Å, 1.0 μB"}, "−1": {"r²SCAN at the core": "1 B at 1.47 Å, 0.0 μB", "r²SCAN in the perfect crystal": "4 As + 6 B at 2.13–2.46 Å, 0.0 μB", "binding_eV": {"r²SCAN": 3.2, "HSE06": 3.06}}, "−2": {"r²SCAN at the core": "1 B at 1.41 Å, 1.0 μB, but not stable while the clean core is neutral, so the core itself may hold these carriers", "r²SCAN in the perfect crystal": "not calculated"}, "−3": {"r²SCAN at the core": "6 As + 4 B at 2.29–2.80 Å, 0.0 μB, but not stable while the clean core is neutral, so the core itself may hold these carriers", "r²SCAN in the perfect crystal": "leaves electrons in a band"}}, "charge_levels": {"about": "Transitions between the charges that count, in eV above the perfect crystal's valence edge, so with no shallow, hydrogen-like ones. HSE06 has only the charges that r²SCAN makes stable, or nearly so, in or near its gap, at the core or in the crystal. The core's are given only within the window in which the clean core stays neutral, as judged by the clean array's bands and by opening a bond to trap two carriers. Here it's narrowed by a deeper trap, which separate runs found by relaxing a guest's charged form without the guest.", "r²SCAN": {"crystal's_gap": 1.4, "in_the_perfect_crystal": {"+1/0": 0.41, "0/−1": 0.9}, "window": [0.11, 0.23], "at_the_core": "none found", "binding_eV_with_the_Fermi_level_at_the_window's_ends": [2.11, 2.35]}, "HSE06": {"crystal's_gap": 1.84, "in_the_perfect_crystal": {"+1/0": 0.7, "0/−1": 1.22}, "window": [0.13, 0.6], "at_the_core": {"+1/0": 0.2, "0/−1": 0.35}, "binding_eV_with_the_Fermi_level_at_the_window's_ends": [1.69, 2.34]}}, "by_place": {"about": "r²SCAN's binding at each unlike place that it relaxed, with the charge −1 there and in the perfect crystal.", "columns": ["x from the core's middle (Å)", "y", "the clean site's volume (% over the crystal's)", "nearest atoms", "binding (eV)"], "rows": [[1.4, 1.9, 6.2, "1 B at 1.47 Å", 3.2], [1.4, 1.9, 6.2, "1 B at 1.47 Å", 3.06], [1.4, 0.6, 5.3, "6 As + 4 B at 2.28–2.74 Å", 2.89], [-1.4, 0.8, 7.4, "2 As at 1.98–2.26 Å", 2.71], [1.4, 1.9, 6.2, "1 B at 1.47 Å", 2.58], [-1.6, 2.0, 5.1, "1 B at 1.47 Å", 2.3], [-0.8, 2.0, 6.8, "1 B at 1.39 Å", 1.9]]}, "structures_in_r²SCAN": {"about": "Of the main states. Atoms are given in Å from the guest, with z along the line, and at the core y normal to {111}. The crystal's nearest neighbours are 2.07 Å apart. An interstitial's clean site is the six nearest atoms of the clean cell. A Löwdin charge depends on its basis, and suits only a comparison of the two places.", "clean_core": {"period_ang": 6.77, "in_6.77_ang_of_line": {"rings_of_3_4_5_or_7_atoms": {"5": 4, "7": 8}, "atoms_without_their_four_usual_neighbours": {"As bonded to 1 As and 3 B": 4}}, "shortest_and_longest_bonds_ang": {"B–As": [2.02, 2.24], "As–As": [2.54, 2.55]}, "least_and_greatest_bond_angle_deg": [94, 134]}, "at_the_core": {"ang_from_the_core's_middle": 2.4, "side": "away from the extra half-plane (stretched)", "clean_site's_Voronoi_volume_percent_over_the_crystal's": 6.2, "nearest_atoms": "1 B at 1.41 Å", "host_atoms_that_moved_over_0.3_bonds": 1, "Lowdin_charge_e": -0.34, "moment_added_to_the_cell_muB": 1.0, "guest's_Hirshfeld_moment_muB": 0.06, "atoms": ["F 0.00 0.00 0.00", "B 1.09 0.89 0.07", "As -2.24 0.05 0.19", "As 2.03 0.28 -1.66", "As 1.97 0.28 1.82", "B -2.16 -1.94 0.33", "As 1.32 -2.65 -0.04", "As 0.70 2.99 0.09", "As -0.99 -2.69 -1.17", "B -2.48 0.89 -1.62", "B 2.10 -1.80 1.73", "B -2.49 0.89 1.96", "B 2.27 -1.81 -1.65", "As -1.18 0.22 -3.17", "B 0.82 0.97 -3.26", "B -0.65 -1.81 -3.03", "B 0.81 0.97 3.48"]}, "in_the_perfect_crystal": {"nearest_atoms": "1 B + 1 As at 1.46–1.86 Å", "host_atoms_that_moved_over_0.3_bonds": 1, "Lowdin_charge_e": -0.29, "moment_added_to_the_cell_muB": 0.0, "charge_correction_eV": 0.09, "atoms": ["F 0.00 0.00 0.00", "B 1.38 0.28 0.38", "As -1.61 -0.81 0.46", "B -2.17 0.07 -1.30", "As 2.12 -0.56 -1.32", "As 1.10 2.31 0.44", "As 1.98 -0.57 2.14", "B -1.07 -2.74 0.44", "B -2.07 0.10 2.18", "B 0.97 0.12 -2.93", "B 0.00 2.85 -1.25", "As -1.02 -0.60 -2.92", "As -1.99 2.15 -1.24", "B 1.95 -2.63 -1.25", "As -0.03 -3.32 -1.26", "B 0.01 2.86 2.12", "As -1.97 2.17 2.10"]}}, "notes_on_the_results": {"doubts": ["With the guest taken out again, with or without one displaced atom put back on its site, the dislocation relaxed up to 0.07 eV below the clean cell in r²SCAN. In every method such a fall is taken off the binding of each state whose core has changed in that way, which the main one's hasn't. A state that is only about halfway there is unsure by the whole fall, and a level includes any difference between its two charges' falls."]}, "run_times": ["r²SCAN relaxation of the host alone in the dipole's cell, with a search for lower electronic states, in our DFT code (576 atoms): 20 s on one H100.", "a search of a defect's sites and shapes, with the learned potential PET-MAD, 2 runs (576 atoms): 511 to 556 s each on 16 vCPUs (AMD EPYC 9755).", "r²SCAN relaxation of the defect in the dipole's cell, with a search for lower electronic states, in our DFT code, 26 runs (577 atoms): 23 to 83 s each on one H100.", "relaxations with a learned potential, and not DFT, 11 runs (577 atoms): 5 to 20 s each on one shared H100.", "r²SCAN relaxation of the host after the guest has left, in the dipole's cell, with a search for lower electronic states, in our DFT code, 6 runs (576 atoms): 23 to 31 s each on one H100.", "HSE06 single point of the defect in the dipole's cell, with a search for lower electronic states, in our DFT code, 5 runs (577 atoms): 36 to 40 s each on one H100.", "HSE06 single point of the host alone in the dipole's cell, with a search for lower electronic states, in our DFT code (576 atoms): 34 s on one H100.", "HSE06 single point of the host after the guest has left, in the dipole's cell, with a search for lower electronic states, in our DFT code (576 atoms): 38 s on one H100.", "r²SCAN relaxation of carriers that the clean core traps, in the dipole's cell, with a search for lower electronic states, in our DFT code, 2 runs (576 atoms): 22 s each on one H100.", "HSE06 single point of carriers that the clean core traps, in the dipole's cell, with a search for lower electronic states, in our DFT code (576 atoms): 34 s on one H100.", "dielectric-dependent r²SCAN hybrid single point of the defect in the dipole's cell, with a search for lower electronic states, in our DFT code (577 atoms): 44 s on one H100.", "dielectric-dependent r²SCAN hybrid single point of the host alone in the dipole's cell, with a search for lower electronic states, in our DFT code (576 atoms): 42 s on one H100.", "r²SCAN relaxation of the host alone in the perfect supercell, with a search for lower electronic states, in our DFT code (576 atoms): 20 s on one H100.", "r²SCAN relaxation of the defect in the perfect supercell, with a search for lower electronic states, in our DFT code, 14 runs (577 atoms): 20 to 43 s each on one H100.", "HSE06 single point of the defect in the perfect supercell, with a search for lower electronic states, in our DFT code, 3 runs (577 atoms): 37 to 42 s each on one H100.", "HSE06 single point of the host alone in the perfect supercell, with a search for lower electronic states, in our DFT code (576 atoms): 38 s on one H100.", "dielectric-dependent r²SCAN hybrid single point of the defect in the perfect supercell, with a search for lower electronic states, in our DFT code (577 atoms): 46 s on one H100.", "dielectric-dependent r²SCAN hybrid single point of the host alone in the perfect supercell, with a search for lower electronic states, in our DFT code (576 atoms): 47 s on one H100."]}